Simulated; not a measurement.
{"formula": "ScInAl", "space_group": "P-6m2", "property": "electric field gradients and quadrupole couplings", "method": {"name": "r²SCAN", "program": "dft", "known_error": "In our tests on 74 crystals, 83 quadrupole couplings of various elements lay typically 10% from the measured ones, and within 25% four times in five, though small ones can be far off."}, "notes": ["The gradients are for atoms at rest. Vzz is the tensor's principal value of largest size. A coupling is the size of eQVzz/h, for the isotope's tabulated quadrupole moment Q (Stone, IAEA, INDC(NDS)-0833, 2021).", "Spin–orbit coupling is left out, which can move the gradients at and beside In. In our tests it moved some heavy elements' by next to nothing, and Bi's in Bi₂Se₃ by over half."], "caution": "Some of these results are doubtful; see the notes after them.", "structure": {"cell": {"a": 4.645, "c": 3.266}, "sites": [["Sc", "1a", 0, 0, 0], ["In", "1d", "1/3", "2/3", 0.5], ["Al", "1f", "2/3", "1/3", 0.5]], "relaxed_in": "r²SCAN", "starting_structure": "a calculated one from the Alexandria database"}, "values": {"sites": {"Sc": {"Vzz_1e21_V_per_m2": -2.95, "asymmetry": 0.0, "isotope": "45Sc", "quadrupole_coupling_size_MHz": 15.7, "highest_NQR_line_MHz": 3.36}, "In": {"Vzz_1e21_V_per_m2": 9.22, "asymmetry": 0.0, "isotope": "115In", "quadrupole_coupling_size_MHz": 172, "highest_NQR_line_MHz": 28.7}, "Al": {"Vzz_1e21_V_per_m2": 0.92, "asymmetry": 0.0, "Vzz_axis": "along c", "isotope": "27Al", "quadrupole_coupling_size_MHz": 3.25, "highest_NQR_line_MHz": 0.975}}}, "ground_state": {"method": "r²SCAN", "program": "dft", "energy_above_hull_meV_per_atom": 86, "magnetic_order": "none"}, "notes_on_the_results": {"notes": ["By Löwdin's projections, Al's p orbital along the axis of Vzz holds 0.78 electrons, and the two across it 0.78 each on average. These counts move charge from anions to cations, so they compare only between sites with like neighbours, and to about 0.03 electron. In our tests an imbalance of under 0.2 electron followed the gradient poorly.", "At Sc and In, a coarser mesh of k-points may change the gradient by up to a quarter, or by 0.04 × 10²¹ V/m² where it is small."]}, "run_times": {"this_property": ["r²SCAN single point with electric field gradients (3 atoms, 19,584 k-points): 10 s on 16 vCPUs (AMD EPYC).", "r²SCAN single point with electric field gradients (3 atoms, 7,500 k-points): 29 s on 4 vCPUs (Intel Xeon).", "r²SCAN single point (3 atoms, 3,920 k-points): 23 s on 4 vCPUs (Intel Xeon).", "Together these used 6.1 vCPU-minutes."]}}